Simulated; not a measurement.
{"formula": "BiGaWO6", "space_group": "P-31c", "property": "Bader charges", "method": {"name": "r²SCAN, with Bader's analysis of the density", "program": "our DFT code", "known_error": "In our tests on over 100 crystals, our DFT code's and VASP's mean charges of an element differed by 0.01 e in the median, and by about 0.3 e at most, in perchlorates, where our DFT code's match a calculation with all the electrons."}, "notes": ["A Bader charge is not an oxidation state: in a salt it's usually smaller, and in an alloy it also counts how the atoms share the space.", "Our own script averages the atoms' charges, and gives any maximum of the density on a bond between two like atoms of a non-metal or metalloid to those atoms.", "The values leave out spin–orbit coupling.", "The remaining notes are on the crystal's structure and ground state.", "The gap in r²SCAN is typically 20 to 30% too narrow, by our tests.", "With spin–orbit coupling a gap in r²SCAN is usually too narrow, so it needn't be nearer the real one than the gap without."], "values": {"mean_charges_e": {"Bi": 2.12, "Ga": 2.04, "W": 3.14, "O": -1.22}, "mean_basin_volumes_Å3": {"Bi": 17.7, "Ga": 6.9, "W": 8.6, "O": 13.5}}, "structure": {"cell": {"a": 5.157, "c": 9.907}, "sites": [["Bi", "2b", 0, 0, 0], ["Ga", "2c", "1/3", "2/3", 0.25], ["W", "2d", "2/3", "1/3", 0.25], ["O", "12i", 0.0078, 0.3763, 0.642]], "relaxed_in": "r²SCAN", "starting_structure": "a calculated one from the Alexandria database"}, "ground_state": {"method": "r²SCAN", "program": "our DFT code", "energy_above_hull_meV_per_atom": 57, "magnetic_order": "none"}, "run_times": {"this_property": ["Our DFT code, r²SCAN single point with Bader charges (18 atoms, 196 k-points): 23 s on 4 vCPUs (AMD EPYC)."]}}